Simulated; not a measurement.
{"formula": "CaCu", "space_group": "P2_1/m", "property": "orbital make-up of the electronic states", "method": {"name": "r²SCAN, with Löwdin's projections of the states", "program": "our DFT code", "known_error": "In our tests on 61 crystals, our DFT code and VASP agreed within 0.05 eV on a centre and 1 point on a share nine times in ten, but another choice of orbitals often changes a share by 10 to 60% of itself, and typically moves a centre by 0.1 eV, or by 0.3 for an early metal's d and 0.7 for a metal's p."}, "notes": ["Our DFT code projects the states on free atoms' orbitals, made orthogonal by Löwdin's method, and our own script averages over energy, so counts and shares are approximate.", "A shell's centre is the mean energy of the middle 80% of its filled states, over all its element's atoms, and its marks are the means around their 10% and 90% points. Its count includes its share of the bonds, so a formally empty shell has one too.", "Energies are from the Fermi level, and states are counted down to −12 eV. A shell may have gaps between its marks, so its centre is a mean and needn't be a level. Weight in a distant band can pull a mark far out, and the centre too.", "Densities of states are of both spins, and are converged to about 5%, except beside narrow peaks and in dips. Those at the Fermi level are averaged over about 0.1 eV, so beside a steep edge they take in its tail.", "The empty d shell of Ca is projected on for the shares, and not for the counts.", "The d shell of Ca is wide enough to take in part of the neighbours' states, so its weight at the Fermi level can be too high."], "caution": "Some of these results are doubtful; see the notes after them.", "values": {"filled_shells": {"Cu 3d": {"electrons_per_atom": 9.9, "centre_eV": -3.04, "lower_mark_eV": -3.6, "upper_mark_eV": -2.4}}, "states_at_the_fermi_level_per_eV_per_atom": 0.48, "mean_states_per_eV_per_atom_in_ranges_from_the_fermi_level": {"−1.5 to 0 eV": 0.37, "−0.3 to 0 eV": 0.44, "0 to 0.3 eV": 0.53, "0 to 1.5 eV": 0.78}, "shares_at_the_fermi_level_percent": {"Ca 3d": 46, "Cu 3d": 6, "the rest": 49}, "states_at_the_fermi_level_per_eV_per_atom_of_its_element": {"Ca 3d": 0.44, "Cu 3d": 0.054}}, "structure": {"cell": {"a": 5.758, "b": 4.228, "c": 19.425, "beta": 94.47}, "sites": [["Ca", "2e", 0.0505, 0.25, 0.1716], ["Ca", "2e", 0.4347, 0.25, 0.7718], ["Ca", "2e", 0.6418, 0.25, 0.5719], ["Ca", "2e", 0.7399, 0.25, 0.972], ["Ca", "2e", 0.8498, 0.25, 0.3714], ["Cu", "2e", 0.1027, 0.25, 0.5115], ["Cu", "2e", 0.2481, 0.25, 0.9114], ["Cu", "2e", 0.3104, 0.25, 0.3113], ["Cu", "2e", 0.5574, 0.25, 0.1113], ["Cu", "2e", 0.8956, 0.25, 0.7115]], "relaxed_in": "r²SCAN", "starting_structure": "a calculated one from the Materials Project"}, "ground_state": {"method": "r²SCAN", "program": "our DFT code", "energy_above_hull_meV_per_atom": 0, "magnetic_order": "none"}, "notes_on_the_results": {"notes": ["Within 1.5 eV of the Fermi level the density of states, per eV and atom and averaged over about 0.1 eV, is highest (1.15) at the upper end of that range. Within 1.5 eV of the Fermi level it is lowest (0.21) at −1.20 eV.", "The rest of the states lies in shells that aren't named, such as most elements' outer s, or in no orbital, as between the atoms. At the Fermi level it is so large that the named shells are a poor description. Most metals' empty p shells aren't projected on, so their neighbours' counts and shares take in part of that weight."]}, "run_times": {"this_property": ["Our DFT code, r²SCAN single point with density of states, 2 runs (20 atoms, 162 k-points, 768-point k-mesh for the density of states): 1.9 to 2.0 min each on 16 vCPUs (AMD EPYC).", "Of these, the runs added for the analysis of the shells (methods run: r²SCAN) used 30 vCPU-minutes.", "Of these, the runs added for the analysis of the Fermi level (methods run: r²SCAN) used 33 vCPU-minutes.", "A calculation may also rest on runs that weren't added for it."]}}